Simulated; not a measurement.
{"formula": "FePd2Cu2", "space_group": "C2/m", "property": "magnetocrystalline anisotropy and orbital moments", "method": {"name": "r²SCAN with spin–orbit coupling, in the projected form, by second variation, summed by tetrahedra", "program": "dft", "known_error": "On 20 ferromagnetic metals in our tests, given their measured structures and orders, it had the measured easy direction for 16 and the anisotropy constant within a factor of two for 10, but another order can reverse its sign. r²SCAN has no unique form for spins that can tilt. On 60 random magnets with small cells, in the DFT code but with smearing, older PAW data and coarser k-meshes, the spin–orbit part in its multicollinear form, which we trust less, differed from the projected form's by a median of 21%, and had the other sign for 6. In the projected form, second variation came within 10% of self-consistent runs for 56 of the 58 of those that had both."}, "notes": ["The anisotropy is for 0 K, and includes the dipolar energy. We haven't tested the orbital moments against measurements.", "The remaining notes are on the crystal's structure and ground state.", "r²SCAN puts the magnetic metals Cr, Fe and Co too low in energy beside many of their compounds, so one that has been made can seem unstable, most of all where that element is among its competing phases.", "r²SCAN can give a metal moments that are too large, or that the real one lacks, and can choose the wrong order."], "caution": "Some of these results are doubtful; see the notes after them.", "structure": {"cell": {"a": 8.209, "b": 3.744, "c": 5.778, "beta": 132.3}, "sites": [["Fe", "2a", 0, 0, 0], ["Pd", "4i", 0.4064, 0, 0.1976], ["Cu", "4i", 0.1961, 0, 0.59]], "relaxed_in": "r²SCAN", "starting_structure": "a calculated one from the Alexandria database"}, "values": {"anisotropy_constant_MJ_per_m3": 0.018, "anisotropy_energy_meV_per_magnetic_atom": 0.0075, "easy_axis": "[0.98 0 1]", "hard_axis": "[−0.06 0 1]", "direction_is_clear_of_the_k_point_error": false, "spin_magnetisation_T": 0.65, "orbital_moments_μB": {"spins along [0.98 0 1]": {"Fe": 0.058, "Pd": 0.022, "Cu": 0.003}, "spins along b": {"Fe": 0.056, "Pd": 0.02, "Cu": 0.003}}}, "ground_state": {"method": "r²SCAN", "program": "dft", "energy_above_hull_meV_per_atom": 53, "magnetic_order": "ferromagnetic"}, "notes_on_the_results": {"notes": ["Spin–orbit coupling is added to the collinear state by second variation. In r²SCAN the spin moments within atomic spheres are Fe 3.37, Pd 0.20, Cu 0.03 μB.", "The easiest direction comes out as [0.98 0 1]. Spins along b cost 0.0075 meV per magnetic atom more, and along [−0.06 0 1], the hardest, 0.1212. The barrier between the first two is K = 0.0184 MJ/m³, to within about 0.0268 from the k-points and how they are summed. K is too near its error, so which direction is easier isn't settled.", "In meV per magnetic atom, the energy along b less that along [0.98 0 1] is made of +0.0174 from spin–orbit coupling in second variation with smearing, +0.0050 from removing the smearing and −0.0148 from the dipolar fields between the atoms (without a sample's shape). Half the change in each element's spin–orbit energy is Fe +0.1262, Pd −0.0727, Cu −0.0314. That splits what two elements cause together equally between them, and would add up to the first part if second order were exact.", "Orbital moments are means over a site's atoms, projected on orthogonalised (Löwdin) atomic orbitals, in second variation, and positive where parallel to the atom's spin.", "The anisotropy field 2|K|/M would be 0.071 T and the hardness 0.23, but no field, magnetic hardness or energy product is given as a value, since K's sign isn't settled.", "The elements' parts nearly cancel, so second variation may be far off a self-consistent result.", "The dipolar part is summed over the spin density of the run without spin–orbit coupling. It leaves out each atom's field on itself, taking an atom to be all the points that lie nearest to it. With touching spheres as the atoms, it would be −0.0144 meV per magnetic atom, in place of −0.0148.", "In its projected form, r²SCAN sees the spin density only along the direction that is being tested, so a tilt of the spins away from that direction has no exchange field.", "The finest k-mesh has 4,800 points. The directions' energies are summed on it by tetrahedra, which have no smearing but converge more slowly with the k-mesh. The density, the spin and orbital moments and the elements' shares have a Gaussian smearing of 0.1 eV. The PAW data and the cutoff, of 561 eV, are the defaults of the DFT code."]}, "run_times": {"this_property": ["r²SCAN single point (5 atoms, 600 k-points, spin-polarised): 42 s on 4 vCPUs (Intel Xeon).", "NumPy and SciPy, dipolar sum over the spin density: 4 s on 4 vCPUs (Intel Xeon).", "r²SCAN single point with force-theorem magnetic anisotropy, continued from the converged state (5 atoms, 600 k-points, 4,800-point k-mesh for the non-self-consistent bands, spin-polarised): 6.1 min on 4 vCPUs (Intel Xeon).", "Together these used 27 vCPU-minutes."]}}